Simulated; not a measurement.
{"formula": "LiBeGaCl4", "space_group": "P2_1/m", "property": "Bader charges", "method": {"name": "r²SCAN+rVV10, with Bader's analysis of the density", "program": "our DFT code", "known_error": "In our tests on over 100 crystals, our DFT code's and VASP's mean charges of an element differed by 0.01 e in the median, and by about 0.3 e at most, in perchlorates, where our DFT code's match a calculation with all the electrons."}, "notes": ["A Bader charge is not an oxidation state: in a salt it's usually smaller, and in an alloy it also counts how the atoms share the space.", "Our own script averages the atoms' charges, and gives any maximum of the density on a bond between two like atoms of a non-metal or metalloid to those atoms.", "The remaining notes are on the crystal's structure and ground state.", "The gap of a halide in r²SCAN+rVV10 is typically 25 to 35% too narrow, by our tests."], "caution": "The crystal's structure or ground state is in some doubt; see the notes after the results.", "values": {"mean_charges_e": {"Li": 0.92, "Be": 1.72, "Ga": 0.79, "Cl": -0.86}, "mean_basin_volumes_Å3": {"Li": 4.0, "Be": 1.8, "Ga": 23.7, "Cl": 30.1}}, "structure": {"cell": {"a": 5.954, "b": 6.597, "c": 8.384, "beta": 114.61}, "sites": [["Li", "2e", 0.1654, 0.25, 0.417], ["Be", "2e", 0.6037, 0.25, 0.317], ["Ga", "2e", 0.6375, 0.25, 0.9037], ["Cl", "2e", 0.248, 0.25, 0.1442], ["Cl", "2e", 0.6181, 0.25, 0.5631], ["Cl", "4f", 0.213, 0.5067, 0.7171]], "relaxed_in": "r²SCAN+rVV10", "starting_structure": "a calculated one from the Alexandria database"}, "ground_state": {"method": "r²SCAN+rVV10", "program": "our DFT code", "energy_above_hull_meV_per_atom": 94, "magnetic_order": "none"}, "notes_on_the_results": {"notes": ["The remaining notes are on the crystal's structure and ground state.", "The crystal's relaxation moved far from the starting structure."]}, "run_times": {"this_property": ["Our DFT code, r²SCAN+rVV10 single point with Bader charges (14 atoms, 150 k-points): 12 s on 16 vCPUs (Intel Xeon)."]}}